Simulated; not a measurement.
{"formula": "Fe2Se3S", "space_group": "Pm", "property": "infrared spectrum", "method": {"name": "r²SCAN, from the harmonic vibrations at Γ and the Born charges", "program": "dft", "known_error": "In our tests of r²SCAN on 200 measured infrared and Raman lines of 41 crystals, half of the frequencies were within 1.6% and nine in ten within 7%, soft ones worst, but no intensity was compared with a measurement."}, "notes": ["By symmetry, the optical modes are 10A′ + 5A″, seen in both Raman and infrared spectra.", "Only a few kinds of bond are examined in naming a mode's motion, so it may also stretch others.", "The lines are at their harmonic, transverse frequencies. Stability away from Γ wasn't calculated. Intensities are areas, averaged over directions and for a mole of the formula as it's written. A relative one has the largest as 100. Brackets give the direction of the field that is absorbed. Only the main shares of the kinetic energy are given."], "structure": {"cell": {"a": 4.704, "b": 3.534, "c": 5.674, "beta": 91.01}, "sites": [["Fe", "1a", 0, 0, 0], ["Fe", "1b", 0.4848, 0.5, 0.4875], ["Se", "1a", 0.2013, 0, 0.6242], ["Se", "1a", 0.7759, 0, 0.3632], ["Se", "1b", 0.6998, 0.5, 0.869], ["S", "1b", 0.2789, 0.5, 0.1254]], "relaxed_in": "r²SCAN", "starting_structure": "a calculated one from the Open Quantum Materials Database"}, "values": {"infrared_active_lines": 15, "strongest_line_cm-1": 342, "its_intensity_km_per_mol": 685, "total_intensity_km_per_mol": 2621, "highest_polar_longitudinal_frequency_cm-1": 395, "lines": [{"frequency_cm-1": 158, "symmetry": "A″ (∥ b)", "relative_intensity": 0, "raman_active": true, "kinetic_energy": "Se 61%, Fe 38%"}, {"frequency_cm-1": 181, "symmetry": "A′ (⊥ b)", "relative_intensity": 4, "raman_active": true, "kinetic_energy": "Se 89%"}, {"frequency_cm-1": 195, "symmetry": "A″ (∥ b)", "relative_intensity": 0, "raman_active": true, "kinetic_energy": "Se 100%"}, {"frequency_cm-1": 208, "symmetry": "A′ (⊥ b)", "relative_intensity": 7, "raman_active": true, "kinetic_energy": "Se 82%"}, {"frequency_cm-1": 239, "symmetry": "A″ (∥ b)", "relative_intensity": 3, "raman_active": true, "kinetic_energy": "Se 42%, Fe 32%, S 27%", "motion": "stretches Fe–Se"}, {"frequency_cm-1": 241, "symmetry": "A′ (⊥ b)", "relative_intensity": 7, "raman_active": true, "kinetic_energy": "Se 86%"}, {"frequency_cm-1": 245, "symmetry": "A′ (⊥ b)", "relative_intensity": 11, "raman_active": true, "kinetic_energy": "Se 70%, Fe 27%", "motion": "stretches Fe–Se"}, {"frequency_cm-1": 259, "symmetry": "A′ (⊥ b)", "relative_intensity": 22, "raman_active": true, "kinetic_energy": "Fe 53%, Se 44%"}, {"frequency_cm-1": 278, "symmetry": "A′ (⊥ b)", "relative_intensity": 38, "raman_active": true, "kinetic_energy": "Fe 77%, Se 18%", "motion": "stretches Fe–Se"}, {"frequency_cm-1": 288, "symmetry": "A′ (⊥ b)", "relative_intensity": 28, "raman_active": true, "kinetic_energy": "Se 40%, Fe 37%, S 23%", "motion": "stretches Fe–Se"}, {"frequency_cm-1": 294, "symmetry": "A″ (∥ b)", "relative_intensity": 0, "raman_active": true, "kinetic_energy": "S 39%, Fe 39%, Se 23%", "motion": "stretches Fe–Se"}, {"frequency_cm-1": 295, "symmetry": "A′ (⊥ b)", "relative_intensity": 30, "raman_active": true, "kinetic_energy": "Fe 50%, Se 31%, S 19%", "motion": "stretches Fe–Se"}, {"frequency_cm-1": 342, "symmetry": "A″ (∥ b)", "relative_intensity": 67, "raman_active": true, "kinetic_energy": "Fe 62%, S 26%", "motion": "stretches Fe–Se"}, {"frequency_cm-1": 342, "symmetry": "A′ (⊥ b)", "relative_intensity": 100, "raman_active": true, "kinetic_energy": "Fe 47%, S 41%", "motion": "stretches Fe–Se"}, {"frequency_cm-1": 368, "symmetry": "A′ (⊥ b)", "relative_intensity": 65, "raman_active": true, "kinetic_energy": "S 72%, Fe 23%", "motion": "stretches Fe–S"}]}, "ground_state": {"method": "r²SCAN", "program": "dft", "energy_above_hull_meV_per_atom": 38, "magnetic_order": "none"}, "notes_on_the_results": {"notes": ["The Born charges, as means over directions and each element's atoms, are −4.00 for Fe, 2.00 for Se and 2.00 for S. A line's dipole needn't follow from the mean Born charges, since their principal values run from −5.08 to −3.06 for Fe, from 1.54 to 2.73 for Se and from 1.43 to 2.77 for S.", "The remaining notes are on the crystal's structure and ground state.", "At its size, the gap in r²SCAN is typically 20 to 40% too narrow, by our tests, and can be under half the real one."]}, "run_times": {"this_property": ["r²SCAN DFPT Γ-point phonons, permittivity and Born charges with their ground state (6 atoms, 240 k-points, further k-points of its own for the field's response): 32 s on 16 vCPUs (AMD EPYC)."]}}